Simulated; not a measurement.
{"formula": "BaLaO2Cl", "space_group": "P4mm", "property": "orbital make-up of the electronic states", "method": {"name": "r²SCAN+rVV10, with Löwdin's projections of the states", "program": "our DFT code", "known_error": "In our tests on 61 crystals, our DFT code and VASP agreed within 0.05 eV on a centre and 1 point on a share nine times in ten, but another choice of orbitals often changes a share by 10 to 60% of itself, and typically moves a centre by 0.1 eV, or by 0.3 for an early metal's d and 0.7 for a metal's p."}, "notes": ["Our DFT code projects the states on free atoms' orbitals, made orthogonal by Löwdin's method, and our own script averages over energy, so counts and shares are approximate.", "A shell's centre is the mean energy of the middle 80% of its filled states, over all its element's atoms, and its marks are the means around their 10% and 90% points. Its count includes its share of the bonds, so a formally empty shell has one too.", "What a shell has below the lowest energy that is counted, as in the 2s bands of N, O and F, is left out, so its count can be short.", "Energies are from the valence-band top, and states are counted down to −12 eV, or −17 for Ba 5p. A shell may have gaps between its marks, so its centre is a mean and needn't be a level. Weight in a distant band can pull a mark far out, and the centre too.", "The shares of the highest filled and the lowest empty state are means over any states that are degenerate with them. Those within 0.3 eV can differ, since a flatter band nearby can outweigh that state.", "The empty d shell of Ba is projected on for the shares, and not for the counts.", "The d shells of Ba and La are wide enough to take in part of the neighbours' states, so their weight in the filled states can be too high.", "The f shell of La is empty in the free atom, so its count is mixed in from other states, and its weight in the filled states depends much on the projection.", "r²SCAN puts the empty f levels of La too low, so their share of the lowest empty states can be too high.", "These states are calculated without spin–orbit coupling, which would split Ba 5p.", "The remaining notes are on the crystal's structure and ground state.", "The gap in r²SCAN+rVV10 is typically 20 to 30% too narrow, by our tests."], "caution": "Some of these results are doubtful; see the notes after them.", "structure": {"cell": {"a": 4.349, "c": 6.679}, "sites": [["Ba", "1a", 0, 0, 0], ["La", "1b", 0.5, 0.5, 0.3365], ["O", "2c", 0.5, 0, 0.2152], ["Cl", "1b", 0.5, 0.5, 0.7805]], "relaxed_in": "r²SCAN+rVV10", "starting_structure": "a calculated one from the Alexandria database"}, "values": {"filled_shells": {"Ba 5p": {"electrons_per_atom": 5.9, "centre_eV": -10.32, "lower_mark_eV": -10.7, "upper_mark_eV": -9.4}, "La 5d": {"electrons_per_atom": 1.3, "centre_eV": -1.4, "lower_mark_eV": -2.9, "upper_mark_eV": -0.4}, "La 4f": {"electrons_per_atom": 0.2, "centre_eV": -0.6, "lower_mark_eV": -2.0, "upper_mark_eV": -0.1}, "O 2p": {"electrons_per_atom": 5.0, "centre_eV": -0.8, "lower_mark_eV": -1.6, "upper_mark_eV": -0.2}, "Cl 3p": {"electrons_per_atom": 5.6, "centre_eV": -2.72, "lower_mark_eV": -3.0, "upper_mark_eV": -2.3}}, "shares_within_0.3_eV_of_the_valence_band_top_percent": {"O 2p": 85, "La 4f": 3, "Ba 5d": 3, "La 5d": 3, "Cl 3p": 2, "the rest": 5}, "shares_within_0.3_eV_of_the_conduction_band_bottom_percent": {"Ba 5d": 10, "La 4f": 8, "O 2p": 3, "La 5d": 1, "Cl 3p": 1, "the rest": 78}, "shares_of_the_highest_filled_state_percent": {"O 2p": 93, "Ba 5d": 5, "the rest": 1}, "shares_of_the_lowest_empty_state_percent": {"Ba 5d": 9, "La 4f": 6, "O 2p": 1, "La 5d": 1, "the rest": 83}}, "ground_state": {"method": "r²SCAN+rVV10", "program": "our DFT code", "energy_above_hull_meV_per_atom": 81, "magnetic_order": "none"}, "notes_on_the_results": {"notes": ["The highest energy at which Ba 5p holds most of the states is −10.03 eV, and the next band begins 6.75 eV above that.", "The rest of the states lies in shells that aren't named, such as most elements' outer s, or in no orbital, as between the atoms. At the conduction-band bottom it is so large that the named shells are a poor description. Most metals' empty p shells aren't projected on, so their neighbours' counts and shares take in part of that weight."]}, "run_times": {"this_property": ["Our DFT code, r²SCAN+rVV10 single point with density of states, 2 runs (5 atoms, 144 k-points, 1,521-point k-mesh for the density of states): 16 to 17 s each on 4 vCPUs (AMD EPYC).", "Of these, the runs added for the analysis of the shells (methods run: r²SCAN+rVV10) used 68 vCPU-seconds.", "Of these, the runs added for the analysis of the band edges (methods run: r²SCAN+rVV10) used 64 vCPU-seconds.", "A calculation may also rest on runs that weren't added for it."]}}